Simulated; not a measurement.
{"formula": "Ca6GaSi2", "space_group": "Immm", "property": "magnetic ground state among collinear orders", "method": {"name": "r²SCAN", "program": "dft", "known_error": "On metals with no moment on V to Ni or in an f shell in our tests, it told rightly whether a magnet has a net moment or is an antiferromagnet in 4 of 7, gave moments to 7 of 18 that have no magnetic order, and made weak magnets' moments several times too large. Its competing phases and elements may have used any of our builds. Put on one zero, their energies agreed within 0.13 meV per atom in nine of ten, but about one magnetic run in fifty ended in another state."}, "notes": ["The moments are spins alone, and a site's is that within a sphere whose radius is about 0.4 of its atom's shortest bond.", "A label such as Ca1 counts that element's sites, in the structure's order.", "The polarisation is averaged over about 0.1 eV."], "caution": "Some of these results are doubtful; see the notes after them.", "structure": {"cell": {"a": 9.824, "b": 9.895, "c": 10.721}, "sites": [["Ca", "8l", 0, 0.1923, 0.2488], ["Ca", "8m", 0.3123, 0, 0.3336], ["Ca", "8n", 0.2746, 0.1788, 0], ["Ga", "2a", 0, 0, 0], ["Ga", "2c", 0.5, 0.5, 0], ["Si", "4g", 0, 0.3329, 0], ["Si", "4j", 0.5, 0, 0.1122]], "relaxed_in": "r²SCAN", "starting_structure": "a calculated one from the Alexandria database"}, "values": {"magnetic_order": "ferromagnetic", "kind_of_order_is_decided_in_this_method": false, "net_moment_μB_per_formula_unit": 1.55, "magnetisation_T": 0.069, "site_moments_μB": {"Ca1": 0.07, "Ca2": 0.06, "Ca3": 0.06, "Si1": 0.04}, "spin_polarisation_at_fermi_level_percent": 71, "list_of_orders": [{"order": "parallel spins", "energy_meV_per_magnetic_atom": -0.3}, {"order": "no moments", "energy_meV_per_magnetic_atom": 27}]}, "ground_state": {"method": "r²SCAN", "program": "dft", "energy_above_hull_meV_per_atom": 77}, "notes_on_the_results": {"notes": ["By their coarse meshes of k-points, the list's energies can be several meV off.", "The magnetic order is undecided, since a rougher run with opposed spins, which are slight within the atomic spheres, ended near or below parallel spins and wasn't followed up. The values are for the lowest of the other states. DFT often gives a metal weak moments that the real one lacks, so this one's may not be real.", "No state is clearly lower than this one, of those found from eight collinear starts. The list's distances and energies, per magnetic atom, are from rougher runs with fewer k-points, on the structure relaxed from parallel spins. With the two compared states relaxed and with the full k-points, the best other state lies 24 meV per magnetic atom higher. Most of the moment lies outside the spheres of the atoms that count as magnetic, so these energies aren't couplings between those atoms' spins. One rougher run, whose opposed spins are slight within the atomic spheres, ended 1.1 meV per magnetic atom below parallel spins, and isn't counted among the other states. So parallel spins may lead by less or not at all. The atoms that count as magnetic here are all of the Ca and half of the Si."]}}